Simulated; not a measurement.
{"formula": "Na2Al2O(BO3)2", "space_group": "P-31c", "property": "refractive index and optical absorption", "method": {"name": "r²SCAN by independent particles, moved to HSE06's gap, without excitons, local fields, phonons or spin–orbit coupling", "program": "dft", "known_error": "In our tests on 54 crystals with direct gaps over 1.2 eV, it missed the refractive index measured below the gap by 3% on average, while Abbe numbers were about a quarter too high, and absorption near the edge was often only half the measured."}, "notes": ["The onsets share the error of HSE06's gap. In our tests on 19 crystals other than halides to which it gave over 6 eV, HSE06 missed the measured gap, mostly an edge of absorption, by 0.65 eV on average, and was usually too narrow.", "The remaining notes are on the crystal's structure and ground state.", "The gap in r²SCAN is typically 20 to 30% too narrow, by our tests."], "structure": {"cell": {"a": 4.821, "c": 15.237}, "sites": [["Na", "2a", 0, 0, 0.25], ["Na", "2b", 0, 0, 0], ["Al", "4f", "1/3", "2/3", 0.1372], ["B", "4f", "1/3", "2/3", 0.6021], ["O", "2c", "1/3", "2/3", 0.25], ["O", "12i", 0.0394, 0.3923, 0.6022]], "relaxed_in": "r²SCAN", "starting_structure": "a measured one from the Crystallography Open Database"}, "values": {"refractive_index_at_long_wavelengths": 1.53, "electronic_permittivity": 2.34, "refractive_index_at_589_nm": 1.54, "refractive_index_at_589_nm_by_polarisation": {"across c": 1.56, "along c": 1.5}, "birefringence_at_long_wavelengths": 0.054, "birefringence_at_589_nm": 0.056, "abbe_number": 68, "onset_of_direct_absorption_at_1_per_μm_eV": 6.87, "onset_above_band_gap_eV": 0.77, "onset_of_direct_absorption_at_10_per_μm_eV": 7.75, "direct_absorption_at_589_nm_per_μm": 0, "efficiency_of_an_ideal_solar_cell_0.5_μm_thick_by_direct_absorption_percent": 0.0}, "ground_state": {"method": "r²SCAN", "program": "dft", "energy_above_hull_meV_per_atom": 12, "magnetic_order": "none"}, "notes_on_the_results": {"notes": ["Every transition is moved up by 1.08 eV, which makes the least direct gap 6.14 eV, as in HSE06. The band gap in HSE06 is 6.10 eV, and without phonons nothing is absorbed between the two.", "The transition across r²SCAN's least direct gap, at Γ, is weak: its Kane energy 2|p|²/m is 0.06 eV, as a mean over polarisations (0.09 across c and 0.00 along c). That is summed over the 2 transitions within about 0.03 eV of the lowest. The first transition at that point whose mean Kane energy is 1 eV or more lies 0.76 eV higher.", "Direct absorption that is under 1 per μm, but can still matter in a thick piece, begins at the least direct gap of 6.14 eV.", "Some polarisation reaches 1 per μm at 6.84 eV, and at 7.43 eV all of them do, a spread of 0.59 eV. By axis, it is first reached at 6.84 eV across c and 7.43 eV along c.", "Up to 13 eV, the mean ε₂, smoothed, has peaks of 2.7 at 10.4 eV and 2.3 at 11.7 eV."]}, "run_times": {"this_property": ["HSE06 single point with band energies (26 atoms, 32 k-points, bands at 1 k-point): 21 s on 16 vCPUs (AMD EPYC).", "r²SCAN single point with independent-particle optics, 2 runs (26 atoms, 75 k-points): 14 s (1 k-point for the optics, 46 empty bands) and 3.4 min (70 empty bands) on 4 vCPUs (AMD EPYC).", "Together these used 20 vCPU-minutes."]}}